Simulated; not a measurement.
{"step": "IrCp(CO)2* → IrCp(CO)* + CO*", "covered_by": "(Cp)*, 2 in the cell, or 1.2 a nm²", "abbreviations": {"Cp": "cyclopentadienyl, C5H5"}, "face": "Ir(111)", "about": "Part of a network of reactions for the thermal atomic layer deposition of Ir on itself. The slab was cut from the crystal at rev-vdW-DF2's lattice (a = 3.859 Å), and is 11.1 Å thick, with its lowest 67% of atoms held. In rev-vdW-DF2's tests of this slab with Cl, CO and an adatom, a finer k-mesh than the energies' moved an energy of adsorption by up to 0.02 eV (1.0%), a wider cell (where the site was the same) by 0.05 eV (2.3%), and more held layers by 0.06 eV (2.9%), where the percentages are of those energies' mean size.", "method": "Plane-wave PAW DFT in our DFT code. rev-vdW-DF2 made the structures and vibrations, from starts that learned potentials proposed, and r²SCAN+rVV10, optB88-vdW and RPBE are single points on those structures. optB88-vdW is close kin to rev-vdW-DF2, so their agreement shows little. RPBE has no dispersion, so it binds large fragments too weakly, to the slab and to each other. A star marks what is adsorbed. Energies are electronic, with no zero-point energy unless they say so. PET-MAD ran with D3 dispersion. The slab is Ir150, with its lowest 100 atoms held, in a cell of 1.61 nm² by 27.5 Å, with a dipole correction. Its k-mesh is 2×2 shifted for structures and 3×3 shifted for energies, which are extrapolated from a Gaussian smearing of 0.2 eV. Each energy had a search for lower electronic states. rev-vdW-DF2's also tested for a magnet, and the other methods have spin only where it found one. In a bond or a structure the slab's atoms are marked (s) and the layer's (l), and z is from the slab's highest atom under the layer alone. Atoms count as bonded within 1.22 times the sum of their covalent radii plus 0.1 Å, and hollows of different stacking aren't told apart. Wavenumbers are with the slab held still, so by the reduced mass the stretch of a bond to one of its atoms is too low, by up to about half where that atom is much the lighter. The layer is held still too, so the stretch of a heavy atom's bond to one of its light atoms can be several times too low. The layer's copies are spectators, and whatever the equation names is added to them. Every structure has that same count, which stay whole on the slab but are arranged anew, and its energy is taken against the layer alone, as its own search arranged it, which needn't be the lowest way. What is added can squeeze the spectators into the rest of a small cell, which can cost more than on a wide face at this coverage. Only a metal atom that is added, bare or in a complex, may bond to spectators, and not if one of its ligands is their like. Any other bond to one counts as another species, and so as another step. Whether such a layer would form, or last at a process's temperature, isn't tested here. Each reactant and product is at its lowest found, in a cell of its own with the whole layer. But IrCp(CO)2* was sought by landing the free molecule, so a lower form may lie behind a barrier. A path may pass through such a form, and the values still count from the given one.", "the_layer_alone_in_rev-vdW-DF2": {"copies_by_their_bonds": {"C to 1 Ir (×5)": 2}}, "search": "The learned potential PET-MAD began 18 scans and 40 guesses with the bonds half made, tried tops in 80 further arrangements of the spectators, and refined the lowest. DFT tried 3 of its lowest paths, and a lower one may exist. Moves between sites, of the spectators too, are taken to be faster than the step.", "known_errors": ["Against 15 barriers of small molecules on Ru, Rh, Ir and NiAl, derived from measurements (three are those of functionals that match molecular beams, one of them RPBE), the mean absolute error was 0.41 eV (46% of the mean size) in rev-vdW-DF2, 0.50 (55%) in r²SCAN+rVV10, 0.35 (39%) in optB88-vdW and 0.16 (18%) in RPBE. On average rev-vdW-DF2 put the 7 from the gas 0.56 eV (77%) too low, the 5 splittings on the surface 0.29 eV (31%) too low and the 3 recombinations 0.28 eV (22%) too high. In rev-vdW-DF2, 29 differences between them of over 0.2 eV (0.87 on average) were 58% off, and 86% had the right sign. So rev-vdW-DF2 missed our pass mark (0.2 eV and 25%, with differences under 50% off and 85% right in sign). RPBE met it. Trends between faces are barely tested. No measured case had a halogen, a precursor or a large ligand, or was on Mo or a silicide.", "In all 26 whole reactions that were checked against tabulated enthalpies (of metal halides, carbonyls and RuO₄), all four methods put the way from the gaseous precursor to the film too far uphill, by a mean 1.6 to 1.9 eV a molecule (47% to 57% of the mean size). Their spread doesn't show this error, and how it's shared among the steps is unknown.", "That check is of clean faces. Among spectators only two values were checked, water's binding among O on Ru and CO's barrier to burning among O on Rh (with 0.44 of a layer, against the measured 0.5), and the mean absolute error was 0.18 eV (20% of the mean size) in rev-vdW-DF2, 0.33 (37%) in r²SCAN+rVV10, 0.18 (21%) in optB88-vdW and 0.27 (30%) in RPBE. These are too few for a pass.", "A lower arrangement may exist. A fragment that is no step's reactant has seldom had such a start.", "Of 161 random states and tops on covered faces, a search twice as long from another seed found one lower by over 0.1 eV for 29 (18%), by 1.12 eV at most, and only a higher one for 25. It found one for 1 of the 2 that had none.", "In 14 random cases with no spin in the narrower cells, VASP's r²SCAN+rVV10 gave the saddles' heights over their two ends within 0.008 eV of this program's on average (1.0% of their mean size), and 0.04 eV at worst."], "outcome": "The top is a saddle that was converged on DFT's forces, with a negative curvature along its mode. DFT relaxations from its two sides gave the structures before and after it. Those could stop at 0.05 eV/Å, so either may be a shelf and no true minimum.", "top_above_the_reactants_eV": {"covered": {"rev-vdW-DF2": 0.4, "r²SCAN+rVV10": 0.41, "optB88-vdW": 0.4, "RPBE": 0.44, "range": "0.04 eV, 10% of their mean size (0.01 eV without RPBE)"}, "clean": {"rev-vdW-DF2": 0.32, "r²SCAN+rVV10": 0.3, "optB88-vdW": 0.27, "RPBE": -0.06}}, "top_above_the_free_molecule_eV": {"covered": {"rev-vdW-DF2": -2.94, "r²SCAN+rVV10": -3.42, "optB88-vdW": -2.89, "RPBE": -0.64, "range": "2.78 eV, 112% of their mean size (0.53 eV without RPBE)", "signs": "agree"}, "clean": {"rev-vdW-DF2": -3.23, "r²SCAN+rVV10": -3.79, "optB88-vdW": -3.18, "RPBE": -1.43}}, "rise_of_the_top_from_the_clean_face_eV": {"rev-vdW-DF2": 0.29, "r²SCAN+rVV10": 0.37, "optB88-vdW": 0.29, "RPBE": 0.79, "range": "0.50 eV, 115% of their mean size (0.08 eV without RPBE)", "signs": "agree"}, "entrance": "PET-MAD pressed the molecule through the layer onto the slab and lifted it off in several ways, and DFT relaxed only the highest point of the lowest one or two, with the height of its centre held and springs that keep its bonds from stretching far, which can raise it. A point whose layer then moved by over 0.8 Å is passed over, so the easiest way in may be lower. It lay 4.0 Å from the slab, and at -0.31 eV against the free molecule in rev-vdW-DF2. So no clear barrier over the gas was seen, but the potential may hide one further in.", "rates": {"about": "By transition-state theory, at kT/h over the highest in free energy of the top and the two sides, with no tunnelling, diffusion or count of equivalent paths. Where two fragments meet, a constant is per site, and is to be multiplied by both coverages. The adsorbate's atoms vibrate harmonically on a rigid slab, with imaginary modes and those under 50 cm⁻¹ raised to that, which understates the entropy of what is loosely bound. They leave out the layer's own vibrations and the entropy of its arrangements. The products apart have no energy here, so no rise to them is counted.", "°C": [200, 300, 400], "forward": {"rev-vdW-DF2_zero_point_change_to_the_top_eV": -0.02, "rev-vdW-DF2_prefactor_over_the_top_at_300_°C_per_s": "1.0e+13", "log10_rate_constant_per_s": {"rev-vdW-DF2": [9.0, 9.7, 10.2], "r²SCAN+rVV10": [8.8, 9.6, 10.1], "optB88-vdW": [9.0, 9.7, 10.2], "RPBE": [8.6, 9.4, 9.9], "range": [0.4, 0.3, 0.3], "range_without_RPBE": [0.2, 0.1, 0.1]}}, "from_the_gas": {"about": "Of an ideal gas that is trapped at every collision, and then either leaves or takes this step, on 15 sites a nm². It assumes a free way to where the path begins, which may be a ready hole in the layer, so the real chance may be orders of magnitude lower.", "collisions_per_site_and_s_at_10_Pa": [4600.0, 4100.0, 3800.0], "log10_chance_per_collision_if_the_way_in_is_free": {"rev-vdW-DF2": [0.0, 0.0, 0.0], "r²SCAN+rVV10": [0.0, 0.0, 0.0], "optB88-vdW": [0.0, 0.0, 0.0], "RPBE": [-0.1, -0.6, -1.3], "range": [0.1, 0.6, 1.3], "range_without_RPBE": [0.0, 0.0, 0.0]}}}, "in_rev-vdW-DF2": {"apart": {"IrCp(CO)2*": "Ir to 3 Ir; C to 1 Ir (×5)"}, "along_the_path": {"before": {"eV_against_the_top_on_the_structures_mesh": -0.39, "parting_Ir1–C14_Å": 2.1, "bonded": "Ir to 3 Ir; C to 1 Ir (×5)"}, "top": {"eV_against_the_top_on_the_structures_mesh": 0.0, "parting_Ir1–C14_Å": 3.52, "bonded": "Ir to 4 Ir; C to 1 Ir (×4); C to 2 Ir"}, "after": {"eV_against_the_top_on_the_structures_mesh": -0.1, "parting_Ir1–C14_Å": 3.78, "bonded": "Ir to 4 Ir; C to 1 Ir (×4); C to 2 Ir"}}, "at_the_top": {"bonds_to_the_slab_Å": {"Ir1–Ir(s)": [2.53, 2.56, 2.97, 3.03], "C2–Ir(s)": [2.13], "C4–Ir(s)": [2.19], "C6–Ir(s)": [2.2], "C10–Ir(s)": [2.17], "C14–Ir(s)": [1.89, 2.42]}, "own_bonds_Å": {"C2–C4": 1.49, "C4–C6": 1.44, "Ir1–C8": 2.09, "C6–C8": 1.51, "C2–C10": 1.51, "C8–C10": 1.51, "Ir1–C12": 1.85, "C12–O13": 1.17, "C14–O15": 1.18}, "bader_charge_e": -0.5, "bader_charges_e": {"Ir1": 0.29, "C2": -0.09, "C4": -0.09, "C6": -0.08, "C8": -0.08, "C10": -0.08, "C12": 0.88, "O13": -1.13, "C14": 0.83, "O15": -1.11}, "work_function_eV": {"the_layer_alone": 4.5, "with_it": 4.52}, "wavenumbers_cm-1": "178i 36 48 56 71 93 137 165 226 234 263 343 372 421 429 436 455 496 515 607 620 732 746 834 865 899 911 920 940 951 988 1012 1035 1167 1202 1213 1288 1305 1845 1920 2868 2975 3010 3031 3077", "to_the_nearest_spectators_Å": ["H3–H(l) 2.10", "O15–H(l) 2.62"], "structure_Å": "Ir1 0.00 0.00 1.89; C2 4.18 0.78 1.90; H3 4.90 1.31 2.55; C4 4.17 -0.71 2.00; H5 5.07 -1.27 2.29; C6 2.83 -1.18 2.21; H7 2.62 -2.17 2.62; C8 1.97 0.00 2.59; H9 1.88 0.05 3.70; C10 2.73 1.17 2.02; H11 2.52 2.15 2.47; C12 -0.66 1.11 3.22; O13 -1.09 1.91 3.96; C14 -2.83 -2.08 1.61; O15 -3.08 -2.35 2.73; Ir(s) 1.97 1.14 -0.01; Ir(s) -2.09 -1.24 0.08; Ir(s) 0.63 -1.33 -0.20; Ir(s) -0.79 1.17 -0.21; Ir(s) 4.68 1.10 -0.14; Ir(s) 3.33 -1.31 0.07; Ir(s) -3.44 -3.60 -0.18; H(l) 6.81 2.16 2.38; H(l) -4.08 -4.76 2.43"}}, "notes": ["The two faces' tops are bound in unlike ways, so their difference includes a change of path.", "Where a top lies below the reactants or the products, the barrier is only the rise to the higher of those."], "doubts": ["Some of these results are doubtful; see the notes after them."], "notes_on_the_results": {"doubts": ["IrCp(CO)2* has a ring that lies on the surface, and holds its Ir by only one carbon, so it's well on the way to splitting.", "IrCp(CO)2* on the clean face has a ring that lies on the slab, and holds its Ir by only one carbon, so it's well on the way to splitting."]}, "run_times": ["a search for a fragment's layers with the learned potential PET-MAD (230 atoms): 4,885 s on 16 vCPUs (AMD EPYC).", "anneals by molecular dynamics, and relaxations with a learned potential, and not DFT (170 atoms): 148 s on one shared H100.", "relaxations with a learned potential, and not DFT (170 atoms): 1 s on one shared H100.", "rev-vdW-DF2 relaxation of a slab in our DFT code, 4 runs (170 atoms): 290 to 382 s each on 16 vCPUs (AMD EPYC).", "a run of our DFT code that needed more memory, 3 runs (170 to 185 atoms): 283 to 360 s each on 16 vCPUs (AMD EPYC).", "rev-vdW-DF2 single point on a slab in our DFT code, with a search for lower electronic states, 3 runs (170 to 185 atoms): 761 to 1,182 s each on 32 vCPUs (AMD EPYC).", "a search for a fragment's poses with the learned potential PET-MAD (165 atoms): 2,507 s on 16 vCPUs (AMD EPYC).", "a search for a step's saddles with the learned potential PET-MAD, 2 runs (165 to 185 atoms): 3,074 to 4,178 s each on 16 vCPUs (AMD EPYC, Intel Xeon).", "a search for a fragment's poses among spectators with the learned potential PET-MAD (185 atoms): 3,003 s on 16 vCPUs (Intel Xeon).", "rev-vdW-DF2 search for a saddle and its ends in our DFT code, with the learned potential PET-MAD choosing the steps (185 atoms): 4,017 s on 16 vCPUs (Intel Xeon).", "r²SCAN+rVV10 single point on a slab in our DFT code, with a search for lower electronic states, 2 runs (170 to 185 atoms): 725 to 979 s each on 16 vCPUs (AMD EPYC, Intel Xeon).", "optB88-vdW single point on a slab in our DFT code, with a search for lower electronic states, 2 runs (170 to 185 atoms): 316 to 434 s each on 16 vCPUs (Intel Xeon).", "RPBE single point on a slab in our DFT code, with a search for lower electronic states, 2 runs (170 to 185 atoms): 190 to 452 s each on 16 vCPUs (AMD EPYC, Intel Xeon).", "rev-vdW-DF2 single point on a slab in our DFT code, with a search for lower electronic states (170 atoms): 138 s on 16 vCPUs (AMD EPYC).", "rev-vdW-DF2 force constants of an adsorbate by finite differences in our DFT code, 3 runs (185 atoms): 1,369 to 1,611 s each on 16 vCPUs (AMD EPYC)."]}